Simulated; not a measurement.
{"formula": "LaIrBr", "space_group": "P-3m1", "property": "plasma frequency and Fermi velocity", "method": {"name": "r²SCAN+rVV10", "program": "The DFT code and BoltzTraP2 26.3.1", "known_error": "In our tests on 28 metals, its plasma frequencies missed the measured ones by 13% in the median and were mostly too high, most of all in the magnets Fe and FeSn, at 1.7 and 2.6 times the measured."}, "notes": ["BoltzTraP2 interpolated the bands from 814 irreducible k-points. The sums over the Fermi surface are at 300 K, without spin–orbit coupling. The plasma frequency is Drude's, unscreened. All electrons are taken to have one mean free path λ, which isn't calculated. Correlations that make electrons heavier are left out."], "caution": "Some of these results are doubtful; see the notes after them.", "values": {"plasma_frequency_eV": 1.07, "rms_fermi_velocity_1e5_m_per_s": 2.25, "resistivity_times_mean_free_path_1e-16_ohm_m2": 109, "lowest_plasma_frequency_eV": 0.47, "highest_plasma_frequency_eV": 1.27, "resistivity_times_mean_free_path_along_best_axis_1e-16_ohm_m2": 76.9, "resistivity_times_mean_free_path_along_worst_axis_1e-16_ohm_m2": 709}, "structure": {"cell": {"a": 4.343, "c": 10.591}, "sites": [["La", "2c", 0, 0, 0.1813], ["Ir", "2d", "1/3", "2/3", 0.0046], ["Br", "2d", "1/3", "2/3", 0.6417]], "relaxed_in": "r²SCAN+rVV10", "starting_structure": "a calculated one from the Alexandria database"}, "ground_state": {"method": "r²SCAN+rVV10", "program": "dft", "energy_above_hull_meV_per_atom": 12, "magnetic_order": "none"}, "notes_on_the_results": {"notes": ["The plasma frequency is 1.27 eV in the ab plane and 0.47 along c, with a root mean square of 1.07. On their own k-mesh, these sums have 0.25 states per eV and atom at the Fermi level.", "The resistivity times λ is 76.9 × 10⁻¹⁶ Ω m² in the ab plane and 709 along c, with a harmonic mean of 109.", "In this method it has few carriers, whose number rests on a slight overlap of the bands, so these figures are only rough.", "The remaining notes are on the crystal's structure and ground state.", "The crystal's relaxation began in space group C2/m with 6 atoms in the primitive cell, and ended within 0.03 Å of the higher symmetry of space group P-3m1."]}, "run_times": {"this_property": ["r²SCAN+rVV10 single point with band energies, 5 runs (6 atoms, 243 k-points): from 11 s (bands at 124 k-points) to 19 s (bands at 304 k-points) on 16 vCPUs (Intel Xeon), summing to 72 s.", "BoltzTraP2, band interpolation and Boltzmann transport, 3 runs (6 atoms, 3 bands): from 3 s (124 irreducible k-points) to 5 s (814 irreducible k-points) on 4 vCPUs (AMD EPYC), summing to 11 s.", "Together these used 20 vCPU-minutes."]}}